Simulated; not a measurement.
{"material": "amorphous SiO₂/largely crystalline HfO₂ with an oxide layer of 50% Ca and 50% Sn", "family": "dipole layers between amorphous silica and largely crystalline hafnia", "design": {"dopant": "Sn", "codopant": "Ca", "share": 50}, "added_cations_1e14_per_cm2": {"Ca": 3.63, "Sn": 3.63}, "method": "Learned potentials made this structure. NEP89 quenched the two films, and PET-MAD relaxed them, and then, with every mass set to 25 u, melted the middle of the stack at 5000 K, held it at 3200 K for 4.5 ps, cooled it to 1400 K in 9 ps and then to 100 K, and relaxed it. r²SCAN at 500 eV (PAW, Γ point, dipole correction) then relaxed it for up to 12 steps, towards 0.12 eV/Å. Atoms tagged 0 stayed where the potentials put them, and those tagged 2 moved as one body. The undoped stacks' and crystalline oxides' values were calculated beforehand in the DFT code, with the same PAW files. A threshold shift is the vacuum step of a blank, which is the same stack with a layer of HfO₂, less this stack's.", "check_against_measurements": "This method missed its check: for six elements, differences between mean shifts were 0.32 V off, where 0.25 was allowed and predicting no change gives 0.44. That supports a large change's direction, and not its size. The other quantities are unchecked. No measured shift was compared for Ca. No measured shift was compared for Sn.", "limits": "There is no silicon channel, gate metal or fixed charge, and the layer was put at the interface by hand. The potentials have no explicit long-range electrostatics. PET-MAD's energies favour large dipoles more than r²SCAN's do, so it probably exaggerates differences between layers. The slab's free faces can set its gap. The melt's height is fixed by an assumed volume for each oxide, which the added thickness mostly repeats.", "note": "This is one small glass. Its step scatters from glass to glass by 0.6 to 1.2 V, depending on the layer, so only the mean of many is a prediction. A state's shares are as the DFT code divides it among the atoms, and another division would give other shares.", "zero_of_the_shifts": "The blank only adds HfO₂ to HfO₂, which should shift nothing, yet its vacuum step lies 0.26 ± 0.05 V from that of the stack with no layer, for an unknown cause. So the zero of these shifts is unsure by about that much, and those from the blank were mostly more negative than the measured ones.", "threshold_shift_of_all_cells_V": {"mean": -0.522, "standard_error": 0.074, "cells": 123, "mean_from_the_stack_with_no_layer": -0.273}, "r2SCAN": {"vacuum_step_hafnia_less_silica_eV": -2.25, "slab_gap_eV": 3.017, "highest_filled_state_shares": {"Si": 0.04, "O": 0.93, "Hf": 0.0, "Sn": 0.0, "Ca": 0.02}, "lowest_empty_state_shares": {"Si": 0.01, "O": 0.57, "Hf": 0.16, "Sn": 0.24, "Ca": 0.01}, "threshold_shift_V": 0.275, "largest_force_left_eV_per_angstrom": 0.111, "dopants": {"Ca": {"effective_coordination_number": 5.03, "oxygen_bond_angstrom": 2.359, "share_of_its_oxygens_on_Si": 0.5, "share_of_its_oxygens_on_Hf": 0.55}, "Sn": {"effective_coordination_number": 5.31, "oxygen_bond_angstrom": 2.046, "share_of_its_oxygens_on_Si": 0.3, "share_of_its_oxygens_on_Hf": 0.75}}, "Si_O_Si_bridges": 42, "oxygens_on_one_Si": 12, "O_O_bonds": 0}, "structure_from_the_learned_potentials": {"cell_angstrom": [10.5, 10.5, 29.0], "elements": "Si Si O O O Si O Si Si O O Si O O Si O O O O O O Si O O Si Si Si Si O O O Si O O O O Si O Si O O O O O Si O O O Si O O Si O Si O O Si O O O Si O Si O O O O O Si O Si O O O O Hf O Hf O Hf O O Hf O Hf Hf O O Hf O O O Hf O Hf O Hf O O O Hf O Hf O Hf Hf O Hf O O O O O O O O O O O O Hf O O O O Hf Hf O O Hf O O O Hf Hf Hf O Hf O O Hf O O O O O Sn O O Ca O Ca O O Sn O Ca O O Sn Sn O Ca O", "tags": "01101100010001111011011010111101100111011111110010010011101000001100010021211111222212222112121221111122111221211121212122121212122221222111221111111111111111111111", "positions_angstrom": [[5.265, 9.789, 6.187], [7.504, 5.793, 9.203], [1.385, 5.12, 13.539], [4.364, 3.748, 6.591], [8.575, 5.398, 10.333], [1.838, 5.402, 12.039], [2.082, 4.79, 7.242], [4.171, 7.804, 8.2], [0.012, 1.104, 6.914], [4.185, 0.12, 13.442], [4.382, 6.175, 7.919], [0.307, 8.926, 5.922], [2.952, 1.602, 7.397], [0.763, 0.44, 12.822], [8.537, 8.724, 11.007], [8.71, 5.068, 14.098], [4.759, 5.193, 12.886], [5.263, 8.869, 7.564], [9.748, 3.342, 11.155], [9.381, 10.056, 11.192], [6.665, 4.502, 8.712], [5.709, 7.924, 10.705], [1.784, 2.948, 9.114], [0.81, 10.486, 6.025], [9.726, 0.274, 12.622], [8.231, 9.89, 6.159], [8.96, 8.152, 13.813], [4.162, 6.702, 12.975], [2.775, 6.768, 12.114], [5.33, 1.41, 15.352], [0.596, 0.721, 8.412], [7.606, 3.9, 14.131], [7.314, 3.609, 12.552], [3.448, 6.298, 5.551], [4.139, 8.991, 5.261], [8.665, 1.495, 12.538], [4.0, 1.418, 14.366], [7.434, 2.446, 10.238], [2.056, 1.378, 8.73], [5.173, 7.765, 12.25], [9.254, 8.074, 9.739], [3.951, 6.918, 14.564], [6.409, 6.666, 10.015], [6.286, 4.206, 15.066], [10.014, 4.68, 10.282], [4.132, 2.789, 13.392], [1.498, 8.148, 5.131], [10.365, 4.466, 8.718], [8.298, 2.731, 11.593], [6.758, 9.815, 5.5], [2.825, 8.132, 7.342], [6.148, 3.217, 9.606], [8.307, 6.558, 8.011], [2.994, 7.885, 5.734], [4.348, 8.145, 9.8], [2.771, 0.572, 9.882], [4.25, 3.826, 12.132], [8.932, 0.849, 6.55], [7.553, 7.849, 14.59], [9.318, 9.075, 5.233], [3.603, 5.219, 6.812], [0.397, 2.699, 6.803], [4.455, 2.186, 7.198], [5.073, 0.924, 6.361], [5.164, 3.521, 10.86], [0.646, 5.598, 10.985], [5.297, 2.321, 8.597], [10.45, 8.149, 7.34], [1.056, 3.74, 7.912], [6.913, 9.028, 10.831], [9.045, 8.014, 8.17], [8.076, 9.159, 7.592], [2.141, 5.805, 23.809], [5.992, 6.518, 16.739], [9.137, 5.805, 23.806], [7.268, 7.783, 19.99], [9.256, 6.125, 16.623], [3.926, 7.774, 20.09], [2.327, 6.671, 19.746], [7.425, 2.434, 19.97], [9.13, 2.996, 23.865], [2.136, 0.555, 23.815], [0.388, 1.847, 23.443], [0.392, 0.593, 21.86], [9.233, 4.712, 18.408], [9.143, 9.684, 22.346], [9.142, 0.556, 23.817], [0.387, 3.32, 22.057], [3.889, 7.095, 23.442], [7.516, 0.734, 16.93], [5.49, 6.653, 19.77], [5.638, 8.245, 23.869], [5.866, 5.22, 18.386], [5.634, 0.555, 23.802], [10.488, 5.13, 14.914], [7.396, 0.588, 21.859], [2.14, 4.433, 22.338], [5.183, 3.474, 17.409], [2.088, 9.211, 20.195], [3.849, 5.87, 17.66], [1.952, 5.078, 18.371], [5.731, 1.569, 19.351], [9.134, 4.43, 22.34], [7.375, 5.841, 21.859], [0.508, 7.646, 20.09], [4.045, 2.708, 18.973], [2.206, 8.728, 16.42], [5.632, 4.435, 22.342], [2.141, 2.997, 23.866], [9.145, 8.416, 20.378], [2.139, 8.247, 23.868], [0.523, 0.626, 17.382], [5.689, 9.125, 20.28], [1.353, 5.989, 16.404], [7.393, 8.566, 22.057], [7.597, 3.472, 18.021], [5.634, 5.803, 23.82], [0.358, 8.674, 18.334], [3.877, 0.586, 21.854], [8.885, 3.99, 20.237], [5.639, 9.676, 22.338], [5.631, 2.995, 23.866], [2.658, 3.919, 19.87], [3.89, 8.562, 22.049], [8.119, 2.571, 14.944], [3.884, 1.846, 23.435], [2.114, 9.862, 18.191], [3.886, 3.309, 22.041], [5.692, 4.01, 20.074], [7.388, 7.094, 23.444], [0.392, 8.566, 22.047], [0.393, 5.842, 21.854], [7.381, 3.315, 22.047], [9.029, 10.398, 17.837], [0.392, 7.099, 23.437], [2.14, 9.683, 22.34], [3.893, 5.838, 21.858], [4.131, 7.654, 16.443], [7.518, 8.803, 18.23], [0.254, 3.273, 15.294], [7.384, 1.849, 23.438], [9.144, 8.245, 23.869], [5.445, 9.022, 16.127], [0.115, 6.013, 19.032], [2.668, 1.577, 15.249], [2.777, 4.167, 11.564], [6.725, 2.523, 16.345], [10.302, 7.421, 14.425], [9.246, 8.89, 16.366], [6.29, 9.953, 14.301], [8.673, 0.993, 19.426], [2.565, 10.253, 11.831], [8.992, 9.798, 13.767], [0.345, 3.654, 17.947], [1.313, 2.305, 16.577], [8.746, 7.71, 12.261], [4.079, 4.468, 15.458], [7.703, 6.163, 18.752], [3.219, 0.983, 18.351], [0.406, 7.764, 16.398], [7.701, 7.486, 16.568], [3.865, 8.694, 18.307], [5.615, 10.223, 18.095], [2.775, 3.482, 17.262]]}, "structure_after_r2SCAN": {"cell_angstrom": [10.5, 10.5, 29.0], "elements": "Si Si O O O Si O Si Si O O Si O O Si O O O O O O Si O O Si Si Si Si O O O Si O O O O Si O Si O O O O O Si O O O Si O O Si O Si O O Si O O O Si O Si O O O O O Si O Si O O O O Hf O Hf O Hf O O Hf O Hf Hf O O Hf O O O Hf O Hf O Hf O O O Hf O Hf O Hf Hf O Hf O O O O O O O O O O O O Hf O O O O Hf Hf O O Hf O O O Hf Hf Hf O Hf O O Hf O O O O O Sn O O Ca O Ca O O Sn O Ca O O Sn Sn O Ca O", "tags": "01101100010001111011011010111101100111011111110010010011101000001100010021211111222212222112121221111122111221211121212122121212122221222111221111111111111111111111", "positions_angstrom": [[5.265, 9.789, 6.187], [7.488, 5.81, 9.2], [1.378, 5.451, 13.486], [4.364, 3.748, 6.591], [8.575, 5.45, 10.326], [1.845, 5.652, 11.977], [2.082, 4.79, 7.242], [4.171, 7.804, 8.2], [0.012, 1.104, 6.914], [4.215, 0.385, 13.502], [4.382, 6.175, 7.919], [0.307, 8.926, 5.922], [2.952, 1.602, 7.397], [0.729, 0.647, 12.792], [8.548, 8.88, 10.938], [8.764, 5.429, 14.08], [4.752, 5.415, 12.848], [5.263, 8.869, 7.564], [9.777, 3.455, 11.185], [9.342, 10.245, 11.143], [6.665, 4.502, 8.712], [5.739, 8.018, 10.644], [1.784, 2.948, 9.114], [0.81, 10.486, 6.025], [9.695, 0.472, 12.569], [8.231, 9.89, 6.159], [8.963, 8.369, 13.751], [4.182, 6.937, 12.932], [2.797, 7.01, 12.059], [5.409, 1.738, 15.349], [0.596, 0.721, 8.412], [7.674, 4.25, 14.114], [7.379, 3.874, 12.558], [3.448, 6.298, 5.551], [4.139, 8.991, 5.261], [8.6, 1.668, 12.574], [4.042, 1.697, 14.407], [7.404, 2.539, 10.306], [2.056, 1.378, 8.73], [5.23, 7.952, 12.209], [9.295, 8.155, 9.73], [3.992, 7.201, 14.522], [6.415, 6.712, 10.013], [6.334, 4.542, 15.025], [10.033, 4.77, 10.266], [4.112, 3.048, 13.414], [1.498, 8.148, 5.131], [10.365, 4.466, 8.718], [8.296, 2.913, 11.615], [6.758, 9.815, 5.5], [2.825, 8.132, 7.342], [6.115, 3.249, 9.612], [8.307, 6.558, 8.011], [2.994, 7.885, 5.734], [4.351, 8.174, 9.784], [2.775, 0.596, 9.895], [4.238, 4.036, 12.115], [8.932, 0.849, 6.55], [7.578, 8.098, 14.558], [9.318, 9.075, 5.233], [3.603, 5.219, 6.812], [0.397, 2.699, 6.803], [4.455, 2.186, 7.198], [5.073, 0.924, 6.361], [5.135, 3.619, 10.863], [0.648, 5.759, 10.913], [5.297, 2.321, 8.597], [10.45, 8.149, 7.34], [1.056, 3.74, 7.912], [6.931, 9.135, 10.697], [9.045, 8.014, 8.17], [8.076, 9.159, 7.592], [2.204, 6.274, 23.774], [6.07, 6.872, 16.726], [9.2, 6.274, 23.77], [7.322, 8.189, 19.979], [9.283, 6.547, 16.627], [3.988, 8.229, 20.053], [2.399, 7.116, 19.675], [7.484, 2.855, 19.955], [9.193, 3.464, 23.83], [2.199, 1.023, 23.78], [0.451, 2.315, 23.408], [0.455, 1.062, 21.824], [9.282, 5.136, 18.39], [9.207, 10.153, 22.31], [9.205, 1.025, 23.782], [0.45, 3.788, 22.022], [3.952, 7.564, 23.406], [7.581, 1.132, 16.943], [5.526, 7.086, 19.711], [5.702, 8.714, 23.833], [5.924, 5.615, 18.37], [5.698, 1.023, 23.766], [10.542, 5.483, 14.901], [7.46, 1.056, 21.824], [2.203, 4.901, 22.302], [5.236, 3.84, 17.401], [2.154, 9.646, 20.152], [3.906, 6.238, 17.598], [2.0, 5.494, 18.34], [5.8, 1.984, 19.334], [9.198, 4.899, 22.304], [7.438, 6.31, 21.824], [0.571, 8.061, 20.062], [4.088, 3.098, 18.975], [2.261, 9.081, 16.359], [5.695, 4.903, 22.306], [2.204, 3.466, 23.831], [9.207, 8.856, 20.338], [2.202, 8.716, 23.832], [0.571, 1.014, 17.392], [5.744, 9.551, 20.253], [1.389, 6.375, 16.377], [7.457, 9.034, 22.021], [7.641, 3.89, 18.013], [5.697, 6.272, 23.784], [0.434, 9.038, 18.285], [3.94, 1.054, 21.819], [8.958, 4.408, 20.22], [5.703, 10.145, 22.303], [5.695, 3.464, 23.831], [2.702, 4.353, 19.855], [3.953, 9.03, 22.013], [8.22, 2.972, 14.984], [3.947, 2.314, 23.4], [2.18, 10.243, 18.127], [3.949, 3.778, 22.005], [5.736, 4.431, 20.073], [7.451, 7.563, 23.408], [0.455, 9.034, 22.011], [0.457, 6.311, 21.819], [7.445, 3.784, 22.011], [9.085, 10.793, 17.845], [0.455, 7.567, 23.402], [2.204, 10.152, 22.304], [3.956, 6.307, 21.822], [4.203, 8.003, 16.39], [7.571, 9.198, 18.221], [0.37, 3.627, 15.243], [7.448, 2.317, 23.402], [9.207, 8.714, 23.834], [5.591, 9.324, 16.094], [0.172, 6.404, 19.047], [2.748, 1.847, 15.353], [2.774, 4.396, 11.541], [6.781, 2.904, 16.333], [10.346, 7.752, 14.392], [9.288, 9.3, 16.344], [6.39, 10.299, 14.244], [8.732, 1.403, 19.424], [2.569, 10.442, 11.89], [8.962, 10.005, 13.706], [0.382, 4.067, 17.894], [1.363, 2.683, 16.584], [8.756, 7.897, 12.22], [4.13, 4.784, 15.428], [7.753, 6.557, 18.784], [3.272, 1.367, 18.381], [0.438, 8.151, 16.344], [7.723, 7.924, 16.534], [3.937, 9.091, 18.233], [5.672, 10.632, 18.05], [2.818, 3.856, 17.273]]}, "run_times": ["melt and quench of 2 cells with the learned potential PET-MAD, 64 runs (164 atoms): 2,916 to 5,098 s each on 4 vCPUs (AMD EPYC, Intel Xeon).", "r²SCAN relaxation, 128 runs (164 atoms): 119 to 1,020 s each on 16 vCPUs (AMD EPYC, Intel Xeon).", "HSE06 single point, 2 runs (164 atoms): 821 to 843 s each on 16 vCPUs (Intel Xeon)."]}